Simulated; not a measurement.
{"formula": "Ba6Ca2Ru3TaO18", "space_group": "P3m1", "property": "orbital make-up of the electronic states", "method": {"name": "r²SCAN, with Löwdin's projections of the states", "program": "our DFT code", "known_error": "In our tests on 61 crystals, our DFT code and VASP agreed within 0.05 eV on a centre and 1 point on a share nine times in ten, but another choice of orbitals often changes a share by 10 to 60% of itself, and typically moves a centre by 0.1 eV, or by 0.3 for an early metal's d and 0.7 for a metal's p."}, "notes": ["Our DFT code projects the states on free atoms' orbitals, made orthogonal by Löwdin's method, and our own script averages over energy, so counts and shares are approximate.", "A shell's centre is the mean energy of the middle 80% of its filled states, over all its element's atoms, and its marks are the means around their 10% and 90% points. Its count includes its share of the bonds, so a formally empty shell has one too.", "What a shell has below the lowest energy that is counted, as in the 2s bands of N, O and F, is left out, so its count can be short.", "Energies are from the valence-band top, and states are counted down to −12 eV, or −17 for Ba 5p. A shell may have gaps between its marks, so its centre is a mean and needn't be a level. Weight in a distant band can pull a mark far out, and the centre too.", "The shares of the highest filled and the lowest empty state are means over any states that are degenerate with them. Those within 0.3 eV can differ, since a flatter band nearby can outweigh that state.", "The rest of the states lies in shells that aren't named, such as most elements' outer s, or in no orbital, as between the atoms. Most metals' empty p shells aren't projected on, so their neighbours' counts and shares take in part of that weight.", "The empty d shells of Ba and Ca are projected on for the shares, and not for the counts.", "The d shells of Ba and Ca are wide enough to take in part of the neighbours' states, so their weight in the filled states can be too high.", "These states are calculated without spin–orbit coupling, which would split Ba 5p and Ta 5d.", "The remaining notes are on the crystal's structure and ground state.", "The magnetic orders were compared without spin–orbit coupling, which is strong on Ru, and can change which is lowest.", "r²SCAN can choose the wrong magnetic order, or give one to a crystal that really has none."], "caution": "The crystal's structure or ground state is in some doubt; see the notes after the results.", "values": {"filled_shells": {"Ba 5p": {"electrons_per_atom": 5.9, "centre_eV": -11.67, "lower_mark_eV": -12.0, "upper_mark_eV": -11.0}, "Ru 4d": {"electrons_per_atom": 5.6, "centre_eV": -4.31, "lower_mark_eV": -5.9, "upper_mark_eV": -0.3}, "Ta 5d": {"electrons_per_atom": 2.4, "centre_eV": -4.12, "lower_mark_eV": -5.1, "upper_mark_eV": -3.3}, "O 2p": {"electrons_per_atom": 5.1, "centre_eV": -2.75, "lower_mark_eV": -5.2, "upper_mark_eV": -1.1}}, "shares_within_0.3_eV_of_the_valence_band_top_percent": {"O 2p": 53, "Ru 4d": 40, "Ba 5d": 3, "Ca 3d": 1, "the rest": 3}, "shares_within_0.3_eV_of_the_conduction_band_bottom_percent": {"Ru 4d": 61, "O 2p": 29, "Ba 5d": 4, "Ca 3d": 2, "the rest": 3}, "shares_of_the_highest_filled_state_percent": {"O 2p": 56, "Ru 4d": 39, "Ba 5d": 2, "the rest": 2}, "shares_of_the_lowest_empty_state_percent": {"Ru 4d": 63, "O 2p": 24, "Ba 5d": 5, "Ca 3d": 5, "the rest": 3}}, "structure": {"cell": {"a": 5.929, "c": 14.713}, "sites": [["Ba", "1a", 0, 0, 0], ["Ba", "1a", 0, 0, 0.4952], ["Ba", "1b", "1/3", "2/3", 0.1462], ["Ba", "1b", "1/3", "2/3", 0.8367], ["Ba", "1c", "2/3", "1/3", 0.3378], ["Ba", "1c", "2/3", "1/3", 0.64], ["Ca", "1a", 0, 0, 0.2488], ["Ca", "1a", 0, 0, 0.7458], ["Ru", "1b", "1/3", "2/3", 0.4065], ["Ru", "1b", "1/3", "2/3", 0.5884], ["Ru", "1c", "2/3", "1/3", 0.0931], ["Ta", "1c", "2/3", "1/3", 0.903], ["O", "3d", 0.1775, 0.8225, 0.3398], ["O", "3d", 0.1787, 0.8213, 0.6575], ["O", "3d", 0.4843, 0.5157, 0.4982], ["O", "3d", 0.517, 0.483, 1.0018], ["O", "3d", 0.8218, 0.1782, 0.1614], ["O", "3d", 0.8272, 0.1728, 0.8403]], "relaxed_in": "r²SCAN", "starting_structure": "a calculated one from the Materials Project"}, "ground_state": {"method": "r²SCAN", "program": "our DFT code", "energy_above_hull_meV_per_atom": 10, "magnetic_order": "antiferromagnetic"}, "notes_on_the_results": {"notes": ["The highest energy at which Ba 5p holds most of the states is −11.20 eV, and the next band begins 5.05 eV above that.", "The remaining notes are on the crystal's structure and ground state.", "Without a U, the gap in r²SCAN of a compound with moments on an open d shell can be several times too narrow."]}, "run_times": {"this_property": ["Our DFT code, r²SCAN single point with density of states, 2 runs (60 atoms, 75 k-points, 600-point k-mesh for the density of states, spin-polarised): 44 to 47 min each on 16 vCPUs (AMD EPYC).", "Of these, the runs added for the analysis of the shells (methods run: r²SCAN) used 12 vCPU-hours.", "Of these, the runs added for the analysis of the band edges (methods run: r²SCAN) used 13 vCPU-hours.", "A calculation may also rest on runs that weren't added for it."]}}